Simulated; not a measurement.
{"formula": "MoCrSi4", "space_group": "C2/m", "property": "band gap", "method": {"name": "HSE06, without phonons or spin–orbit coupling", "program": "dft", "known_error": "In our tests HSE06 closed several narrow gaps, of up to 0.3 eV, and an optical one of 0.75 eV. A zero can also be false where the real crystal has a lower symmetry."}, "notes": ["The remaining notes are on the crystal's structure and ground state.", "r²SCAN puts the magnetic metals Cr, Fe and Co too low in energy beside many of their compounds, so one that has been made can seem unstable, most of all where that element is among its competing phases."], "structure": {"cell": {"a": 8.271, "b": 3.139, "c": 6.253, "beta": 112.13}, "sites": [["Mo", "2a", 0, 0, 0], ["Cr", "2c", 0, 0, 0.5], ["Si", "4i", 0.3363, 0, 0.6601], ["Si", "4i", 0.3371, 0, 0.1776]], "relaxed_in": "r²SCAN", "starting_structure": "a calculated one from the Alexandria database"}, "values": {"band_gap_eV": 0.0}, "ground_state": {"method": "r²SCAN", "program": "dft", "energy_above_hull_meV_per_atom": 24, "band_gap_eV": 0.0, "magnetic_order": "none"}, "notes_on_the_results": {"notes": ["The valence and conduction bands overlap, by at least 0.45 eV."]}, "run_times": {"this_property": ["HSE06 single point with band energies (6 atoms, 240 k-points, bands at 2 k-points): 14 s on 16 vCPUs (AMD EPYC)."]}}